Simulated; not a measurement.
{"formula": "CrFe3Al2", "space_group": "Cmmm", "property": "orbital make-up of the electronic states", "method": {"name": "r²SCAN, with Löwdin's projections of the states", "program": "our DFT code", "known_error": "In our tests on 61 crystals, our DFT code and VASP agreed within 0.05 eV on a centre and 1 point on a share nine times in ten, but another choice of orbitals often changes a share by 10 to 60% of itself, and typically moves a centre by 0.1 eV, or by 0.3 for an early metal's d and 0.7 for a metal's p."}, "notes": ["Our DFT code projects the states on free atoms' orbitals, made orthogonal by Löwdin's method, and our own script averages over energy, so counts and shares are approximate.", "A shell's centre is the mean energy of the middle 80% of its filled states, over all its element's atoms, and its marks are the means around their 10% and 90% points. Its count includes its share of the bonds, so a formally empty shell has one too.", "Energies are from the Fermi level, and states are counted down to −12 eV, or −17 for Cr 3d and Al 3p. A shell may have gaps between its marks, so its centre is a mean and needn't be a level. Weight in a distant band can pull a mark far out, and the centre too.", "Densities of states are of both spins, and are converged to about 5%, except beside narrow peaks and in dips. Those at the Fermi level are averaged over about 0.1 eV, so beside a steep edge they take in its tail.", "The rest of the states lies in shells that aren't named, such as most elements' outer s, or in no orbital, as between the atoms. Most metals' empty p shells aren't projected on, so their neighbours' counts and shares take in part of that weight.", "The remaining notes are on the crystal's structure and ground state.", "r²SCAN puts the magnetic metals Cr, Fe and Co too low in energy beside many of their compounds, so one that has been made can seem unstable, most of all where that element is among its competing phases.", "r²SCAN can give a metal moments that are too large, or that the real one lacks, and can choose the wrong order."], "caution": "The crystal's structure or ground state is in some doubt; see the notes after the results.", "structure": {"cell": {"a": 4.127, "b": 12.405, "c": 5.674}, "sites": [["Cr", "4i", 0, 0.161, 0], ["Fe", "4k", 0, 0, 0.2437], ["Fe", "8n", 0, 0.3287, 0.2361], ["Al", "2b", 0.5, 0, 0], ["Al", "2c", 0.5, 0, 0.5], ["Al", "4j", 0, 0.1653, 0.5]], "relaxed_in": "r²SCAN", "starting_structure": "a calculated one from the Alexandria database"}, "values": {"filled_shells": {"Cr 3d": {"electrons_per_atom": 5.2, "centre_eV": -2.22, "lower_mark_eV": -4.4, "upper_mark_eV": -0.6}, "Fe 3d": {"electrons_per_atom": 6.8, "centre_eV": -2.55, "lower_mark_eV": -4.4, "upper_mark_eV": -0.7}, "Al 3p": {"electrons_per_atom": 2.5, "centre_eV": -3.98, "lower_mark_eV": -7.6, "upper_mark_eV": -1.2}}, "states_at_the_fermi_level_per_eV_per_atom": 0.62, "mean_states_per_eV_per_atom_in_ranges_from_the_fermi_level": {"−1.5 to 0 eV": 0.9, "−0.3 to 0 eV": 0.62, "0 to 0.3 eV": 0.59, "0 to 1.5 eV": 0.93}, "shares_at_the_fermi_level_percent": {"Fe 3d": 70, "Cr 3d": 14, "Al 3p": 9, "the rest": 8}, "states_at_the_fermi_level_per_eV_per_atom_of_its_element": {"Cr 3d": 0.54, "Fe 3d": 0.87, "Al 3p": 0.16}}, "ground_state": {"method": "r²SCAN", "program": "our DFT code", "energy_above_hull_meV_per_atom": 162, "magnetic_order": "antiferromagnetic"}, "notes_on_the_results": {"notes": ["Within 1.5 eV of the Fermi level the density of states, per eV and atom and averaged over about 0.1 eV, is highest (1.36) at +1.45 eV. Within 1.5 eV of the Fermi level it is lowest (0.58) at +0.15 eV.", "The remaining notes are on the crystal's structure and ground state.", "In its magnetic order, a distortion strains the crystal by up to 1.5% and shifts atoms by up to 0.02 Å, which is averaged out in the structure that is given."]}, "run_times": {"this_property": ["Our DFT code, r²SCAN single point with density of states (24 atoms, 180 k-points, 1,188-point k-mesh for the density of states, spin-polarised): 17 min on 16 vCPUs (Intel Xeon)."]}}